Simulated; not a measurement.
{"formula": "SrLaCuTe3", "space_group": "Pnma", "property": "refractive index and optical absorption", "method": {"name": "r²SCAN+rVV10 by independent particles, moved to HSE06's gap, without excitons, local fields, phonons or spin–orbit coupling", "program": "dft", "known_error": "In our tests on 54 crystals with direct gaps over 1.2 eV, it missed the refractive index measured below the gap by 3% on average, while Abbe numbers were about a quarter too high, and absorption near the edge was often only half the measured."}, "notes": ["If p, d or f levels of Te form a band edge, spin–orbit coupling mixes them, which can brighten a weak or forbidden transition, though not one that parity forbids, and can shrink the spread between polarisations. r²SCAN+rVV10 misplaces the f levels of La, so the transitions from or to them are unreliable.", "The onsets share the error of HSE06's gap. In our tests on 80 compounds of Cu or Ag, HSE06 missed the measured gap by 0.35 eV on average, and was usually too narrow.", "The remaining notes are on the crystal's structure and ground state.", "r²SCAN+rVV10 puts Cu's and Ag's filled d levels too high, so such a compound's gap is typically 0.6 to 1.1 eV too narrow, and can close.", "With spin–orbit coupling a gap in r²SCAN+rVV10 is usually too narrow, so it needn't be nearer the real one than the gap without."], "caution": "Some of these results are doubtful; see the notes after them.", "structure": {"cell": {"a": 11.88, "b": 4.427, "c": 14.418}, "sites": [["Sr", "4c", 0.2165, 0.25, -0.0004], ["La", "4c", 0.4812, 0.25, 0.2375], ["Cu", "4c", 0.2639, 0.25, 0.7201], ["Te", "4c", 0.102, 0.25, 0.5962], ["Te", "4c", 0.2376, 0.25, 0.3274], ["Te", "4c", 0.4458, 0.25, 0.6129]], "relaxed_in": "r²SCAN+rVV10", "starting_structure": "a calculated one from the Open Quantum Materials Database"}, "values": {"refractive_index_at_long_wavelengths": 2.82, "electronic_permittivity": 7.94, "refractive_index_at_589_nm": 3.28, "refractive_index_at_589_nm_by_polarisation": {"along a": 3.32, "along b": 3.26, "along c": 3.27}, "birefringence_at_long_wavelengths": 0.057, "birefringence_at_589_nm": 0.058, "abbe_number": null, "onset_of_direct_absorption_at_1_per_μm_eV": 1.88, "onset_above_band_gap_eV": 0.5, "onset_of_direct_absorption_at_10_per_μm_eV": 2.84, "direct_absorption_at_589_nm_per_μm": 3.5, "efficiency_of_an_ideal_solar_cell_0.5_μm_thick_by_direct_absorption_percent": 17.7}, "ground_state": {"method": "r²SCAN+rVV10", "program": "dft", "energy_above_hull_meV_per_atom": 37, "magnetic_order": "none"}, "notes_on_the_results": {"notes": ["Every transition is moved up by 0.34 eV, which makes the least direct gap 1.38 eV, as in HSE06. That is also its band gap.", "The transition across r²SCAN+rVV10's least direct gap, at Γ, is forbidden or nearly so: its Kane energy 2|p|²/m is under 0.01 eV. The first transition at that point whose mean Kane energy is 1 eV or more lies 1.33 eV higher.", "Direct absorption that is under 1 per μm, but can still matter in a thick piece, begins at the least direct gap of 1.38 eV.", "Some polarisation reaches 1 per μm at 1.85 eV, and at 2.11 eV all of them do, a spread of 0.26 eV. By axis, it is first reached at 2.11 eV along a, 2.01 eV along b and 1.85 eV along c.", "Up to 8 eV, the mean ε₂, smoothed by 0.1 eV, has peaks of 13 at 3.3 eV and 10 at 5.4 eV.", "Light of 589 nm lies above the direct gap, so the index there is the real part of a complex one, which we haven't tested and which can change fast with the wavelength. The mean index rises by 0.2770 from 656 to 486 nm, for an Abbe number of 8.2, which doesn't count, since the crystal absorbs at or near those wavelengths.", "Sunlight (AM1.5G) offers 33.7 mA/cm² above the band gap of 1.38 eV, of which a film 500 nm thick on a mirror, with no reflection at its front, absorbs 18.0. With only the radiative loss of a perfect absorber with that gap, a film's efficiency would be 17.7%.", "Spin–orbit coupling, which is left out, narrows the least direct gap by 0.23 eV, and may move the onsets by as much. The absorption at 589 nm could then be much stronger.", "The remaining notes are on the crystal's structure and ground state.", "The ground state's band edges weren't searched for again with spin–orbit coupling, so its gap with that may be too wide."]}, "run_times": {"this_property": ["HSE06 single point with band energies (24 atoms, 12 k-points, bands at 2 k-points): 61 s on 32 vCPUs (Intel Xeon).", "r²SCAN+rVV10 single point with independent-particle optics (24 atoms, 24 k-points, 375 bands, k·p interpolation between the k-points): 6.1 min on 4 vCPUs (Intel Xeon).", "r²SCAN+rVV10 single point with independent-particle optics (24 atoms, 24 k-points, 1 k-point for the optics, 107 empty bands): 27 s on 16 vCPUs (AMD EPYC).", "Together these used 64 vCPU-minutes."]}}